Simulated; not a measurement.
{"formula": "Na2CdOsO6", "space_group": "P2_1/c", "property": "Bader charges", "method": {"name": "r²SCAN, with Bader's analysis of the density", "program": "our DFT code", "known_error": "In our tests on over 100 crystals, our DFT code's and VASP's mean charges of an element differed by 0.01 e in the median, and by about 0.3 e at most, in perchlorates, where our DFT code's match a calculation with all the electrons."}, "notes": ["A Bader charge is not an oxidation state: in a salt it's usually smaller, and in an alloy it also counts how the atoms share the space.", "Our own script averages the atoms' charges, and gives any maximum of the density on a bond between two like atoms of a non-metal or metalloid to those atoms.", "The values leave out spin–orbit coupling.", "The remaining notes are on the crystal's structure and ground state.", "The gap of an oxide of Zn, Cd, In or tetravalent Sn in r²SCAN is often half the real one.", "With spin–orbit coupling a gap in r²SCAN is usually too narrow, so it needn't be nearer the real one than the gap without."], "structure": {"cell": {"a": 5.47, "b": 5.668, "c": 9.564, "beta": 124.82}, "sites": [["Na", "4e", 0.2627, 0.0545, 0.7483], ["Cd", "2a", 0, 0, 0], ["Os", "2d", 0.5, 0, 0.5], ["O", "4e", 0.1741, 0.0378, 0.2775], ["O", "4e", 0.2724, 0.6749, 0.0482], ["O", "4e", 0.3948, 0.228, 0.0601]], "relaxed_in": "r²SCAN", "starting_structure": "a calculated one from the Alexandria database"}, "values": {"mean_charges_e": {"Na": 0.89, "Cd": 1.41, "Os": 2.99, "O": -1.03}, "mean_basin_volumes_Å3": {"Na": 8.0, "Cd": 14.0, "Os": 8.8, "O": 13.8}}, "ground_state": {"method": "r²SCAN", "program": "our DFT code", "energy_above_hull_meV_per_atom": 13, "magnetic_order": "none"}, "run_times": {"this_property": ["Our DFT code, r²SCAN single point with Bader charges (20 atoms, 150 k-points): 21 s on 16 vCPUs (Intel Xeon)."]}}